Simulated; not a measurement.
{"formula": "BaLa2Mn6Si6", "space_group": "I4/mmm", "property": "Bader charges", "method": {"name": "r²SCAN, with Bader's analysis of the density", "program": "our DFT code", "known_error": "In our tests on over 100 crystals, our DFT code's and VASP's mean charges of an element differed by 0.01 e in the median, and by about 0.3 e at most, in perchlorates, where our DFT code's match a calculation with all the electrons."}, "notes": ["A Bader charge is not an oxidation state: in a salt it's usually smaller, and in an alloy it also counts how the atoms share the space.", "Our own script averages the atoms' charges, and gives any maximum of the density on a bond between two like atoms of a non-metal or metalloid to those atoms.", "Electrons between the atoms, as in an electride, count as an atom's unless the density has a maximum there.", "The remaining notes are on the crystal's structure and ground state.", "r²SCAN can give a metal moments that are too large, or that the real one lacks, and can choose the wrong order.", "r²SCAN's large moments on Mn made several metals' volumes over 5% too large in our tests."], "structure": {"cell": {"a": 4.227, "c": 32.747}, "sites": [["Ba", "2a", 0, 0, 0], ["La", "4e", 0, 0, 0.3304], ["Mn", "4d", 0, 0.5, 0.25], ["Mn", "8g", 0, 0.5, 0.091], ["Si", "4e", 0, 0, 0.1329], ["Si", "4e", 0, 0, 0.2082], ["Si", "4e", 0, 0, 0.449]], "relaxed_in": "r²SCAN", "starting_structure": "a calculated one, made by putting other elements into a structure from the Materials Project or the Crystallography Open Database and relaxing it with the learned potential PET-OMat"}, "values": {"mean_charges_e": {"Ba": 1.27, "La": 1.48, "Mn": 0.4, "Si": -1.1}, "mean_basin_volumes_Å3": {"Ba": 25.6, "La": 21.4, "Mn": 14.5, "Si": 22.9}}, "ground_state": {"method": "r²SCAN", "program": "our DFT code", "energy_above_hull_meV_per_atom": 11, "magnetic_order": "antiferromagnetic"}, "run_times": {"this_property": ["Our DFT code, r²SCAN single point with Bader charges (30 atoms, 144 k-points, spin-polarised): 46 s on 16 vCPUs (AMD EPYC)."]}}